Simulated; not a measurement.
{"formula": "Pd2TaIn", "space_group": "P4/mmm", "property": "electric field gradients and quadrupole couplings", "method": {"name": "r²SCAN", "program": "our DFT code", "known_error": "In our tests on 74 crystals, 83 quadrupole couplings of various elements lay typically 10% from the measured ones, and within 25% four times in five, though small ones can be far off."}, "notes": ["The gradients are for atoms at rest. Vzz is the tensor's principal value of largest size. A coupling is the size of eQVzz/h, for the isotope's tabulated quadrupole moment Q (Stone, IAEA, INDC(NDS)-0833, 2021).", "Spin–orbit coupling is left out, which can move the gradients at and beside Ta and In. In our tests it moved some heavy elements' by next to nothing, and Bi's in Bi₂Se₃ by over half.", "The gradient at Pd is what is left of large parts that cancel. In our repeats of gradients over 0.3 × 10²¹ V/m² that passed our other checks, our DFT code's and VASP's sizes differed by over a quarter at 3 of 36 sites of Pd and 12 of 55 of Pt."], "caution": "Some of these results are doubtful; see the notes after them.", "structure": {"cell": {"a": 2.941, "c": 7.741}, "sites": [["Pd", "2g", 0, 0, 0.2454], ["Ta", "1c", 0.5, 0.5, 0], ["In", "1d", 0.5, 0.5, 0.5]], "relaxed_in": "r²SCAN", "starting_structure": "a calculated one from the Alexandria database"}, "values": {"sites": {"Pd": {"Vzz_1e21_V_per_m2": 2.49, "asymmetry": 0.0, "isotope": "105Pd", "quadrupole_coupling_size_MHz": 39.8, "highest_NQR_line_MHz": 11.9}, "Ta": {"Vzz_1e21_V_per_m2": 1.67, "asymmetry": 0.0, "isotope": "181Ta", "quadrupole_coupling_size_MHz": 128, "highest_NQR_line_MHz": 27.4}, "In": {"Vzz_1e21_V_per_m2": -2.16, "asymmetry": 0.0, "Vzz_axis": "along c", "isotope": "115In", "quadrupole_coupling_size_MHz": 40.3, "highest_NQR_line_MHz": 6.71}}}, "ground_state": {"method": "r²SCAN", "program": "our DFT code", "energy_above_hull_meV_per_atom": 105, "magnetic_order": "none"}, "notes_on_the_results": {"notes": ["By Löwdin's projections, In's p orbital along the axis of Vzz holds 0.85 electrons, and the two across it 0.72 each on average. These counts move charge from anions to cations, so they compare only between sites with like neighbours, and to about 0.03 electron. In our tests an imbalance of under 0.2 electron followed the gradient poorly.", "At Pd and Ta, a coarser mesh of k-points may change the gradient by up to a quarter, or by 0.04 × 10²¹ V/m² where it is small."]}, "run_times": {"this_property": ["Our DFT code, r²SCAN single point with electric field gradients (4 atoms, 14,580 k-points): 12 s on 16 vCPUs (AMD EPYC).", "Our DFT code, r²SCAN single point with electric field gradients (4 atoms, 6,174 k-points): 26 s on 4 vCPUs (AMD EPYC).", "Our DFT code, r²SCAN single point (4 atoms, 3,072 k-points): 23 s on 4 vCPUs (AMD EPYC).", "Together these used 6.5 vCPU-minutes."]}}